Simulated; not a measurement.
{"formula": "Li3Mg2RhO6", "space_group": "C2/m", "property": "effective masses", "method": {"name": "r²SCAN without spin–orbit coupling or phonons, as the bare bands' conductivity masses, averaged over each edge's carriers at 300 K", "program": "The DFT code and BoltzTraP2 26.3.1", "known_error": "Our tests don't cover masses that fail their checks, or that are from a gap under 0.1 eV."}, "notes": ["Carrier masses, by BoltzTraP2 on the DFT code's bands in r²SCAN without spin–orbit coupling, whose gap is 0.08 eV. They are averaged over the carriers in all of a band edge's valleys at 300 K, with one relaxation time. The figures in these notes are only a guide, and aren't given as values.", "Values are capped at 50 mₑ. A heavier mass is only rough, and the interpolation's noise can make it far too light.", "The remaining notes are on the crystal's structure and ground state.", "r²SCAN can choose the wrong magnetic order, or give one to a crystal that really has none."], "caution": "Some of these results are doubtful; see the notes after them.", "structure": {"cell": {"a": 5.105, "b": 8.886, "c": 5.078, "beta": 109.34}, "sites": [["Li", "2a", 0, 0, 0], ["Li", "4g", 0, 0.335, 0], ["Mg", "4h", 0, 0.1684, 0.5], ["Rh", "2d", 0, 0.5, 0.5], ["O", "4i", 0.26, 0, 0.7271], ["O", "8j", 0.2372, 0.3398, 0.7339]], "relaxed_in": "r²SCAN", "starting_structure": "a calculated one from the Open Quantum Materials Database"}, "values": {"electron_mass_mₑ": null, "hole_mass_mₑ": null}, "ground_state": {"method": "r²SCAN", "program": "dft", "energy_above_hull_meV_per_atom": 12, "magnetic_order": "antiferromagnetic"}, "notes_on_the_results": {"notes": ["Electrons: 1.16 mₑ along a, 1.69 along b and 120 normal to the ab plane, with a harmonic mean of 2.05. Their density-of-states mass, with all bands and valleys, is 4.63 mₑ. At the edge's own wavevector, the next band of its spin lies 0.24 eV higher. Among the states within 0.1 eV of the edge, that vertical distance falls to about 0.07 eV.", "Holes: 1.00 mₑ along b, 1.98 along a and 130 normal to the ab plane, with a harmonic mean of 1.98. Their density-of-states mass, with all bands and valleys, is 7.35 mₑ. At the edge's own wavevector, the next band of its spin lies 0.61 eV lower. Among the states within 0.1 eV of the edge, that vertical distance falls to about 0.41 eV.", "The magnetic cell is twice as large as the crystal's primitive cell. That folds the bands, so the next band can be the same one, brought from another wavevector.", "With a gap under 0.1 eV the masses are unsure, since a slight error in the levels could close it, or change a light mass greatly.", "The remaining notes are on the crystal's structure and ground state.", "Without a U, the gap in r²SCAN of a compound with moments on an open d shell can be several times too narrow.", "The ground state leaves out spin–orbit coupling, which is strong on Rh, and can change or remove the moments, and with them the order and any gap."]}, "run_times": {"this_property": ["r²SCAN single point with band energies, 6 runs (24 atoms, 432 k-points, spin-polarised): from 39 s (bands at 2 k-points) to 2.4 min (bands at 320 k-points) on 16 vCPUs (Intel Xeon), summing to 7.3 min.", "BoltzTraP2, band interpolation and Boltzmann transport (24 atoms, 8 bands, 588 irreducible k-points): 11 s on 4 vCPUs (AMD EPYC).", "Together these used 2.0 vCPU-hours."]}}